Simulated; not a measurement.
{"formula": "VClF", "space_group": "C2/m", "property": "magnetic ground state among collinear orders", "method": {"name": "r²SCAN+U+rVV10 (U = 1 eV on V)", "program": "dft", "known_error": "On oxides and halides with a U in our tests, it told rightly whether a magnet has a net moment or is an antiferromagnet in 158 of 184, missed measured ordered moments by 0.3 μB on average, and gave an order to 10 of 11 that really have none. Its competing phases and elements may have used any of our builds. Put on one zero, their energies agreed within 0.13 meV per atom in nine of ten, but about one magnetic run in fifty ended in another state."}, "notes": ["The moments are spins alone, and a site's is that within a sphere whose radius is about 0.4 of its atom's shortest bond.", "In our tests on five chlorides and bromides, the gap in r²SCAN with a U was up to 1.5 eV too narrow. We have tested no fluoride, whose gap may be several eV too narrow."], "caution": "Some of these results are doubtful; see the notes after them.", "structure": {"cell": {"a": 11, "b": 3.432, "c": 5.724, "beta": 109.98}, "sites": [["V", "4i", 0.249, 0, 0.2595], ["Cl", "4i", 0.1075, 0, 0.818], ["F", "4i", 0.3379, 0, 0.6445]], "relaxed_in": "r²SCAN+U+rVV10 (U = 1 eV on V)", "starting_structure": "a calculated one from the Alexandria database"}, "values": {"magnetic_order": "antiferromagnetic", "kind_of_order_is_decided_in_this_method": true, "net_moment_μB_per_formula_unit": 0.0, "site_moments_μB": {"V": [2.22, -2.22]}, "list_of_orders": [{"order": "the ground state's order (spins opposed in all of the V–V pairs at 3.26 Å, all at 3.60 Å, all at 5.13 Å and all at 5.16 Å)", "energy_meV_per_magnetic_atom": -23}, {"order": "spins opposed in all of the V–V pairs at 3.26 Å, all at 3.60 Å, none at 5.13 Å and none at 5.16 Å", "energy_meV_per_magnetic_atom": -23}, {"order": "spins opposed in none of the V–V pairs at 3.26 Å, all at 3.60 Å, all at 5.13 Å and none at 5.16 Å", "energy_meV_per_magnetic_atom": -21}, {"order": "spins opposed in none of the V–V pairs at 3.26 Å, all at 3.60 Å, none at 5.13 Å and all at 5.16 Å", "energy_meV_per_magnetic_atom": -21}, {"order": "parallel spins", "energy_meV_per_magnetic_atom": 0}]}, "ground_state": {"method": "r²SCAN+U+rVV10", "program": "dft", "energy_above_hull_meV_per_atom": 69}, "notes_on_the_results": {"notes": ["By their coarse meshes of k-points, the list's energies can be several meV off.", "Spins are opposed in all of the V–V pairs at 3.24 Å and in half at 3.43 Å. The spins form alternating (001) layers, 2.6 to 2.8 Å apart.", "This is the lowest state found from 21 collinear starts. The list's distances and energies, per V, are from rougher runs with fewer k-points, on the structure relaxed from parallel spins. With the two compared states relaxed and with the full k-points, this state lies 39 meV per V below parallel spins. The list leaves out further states, from −18.8 up."]}}